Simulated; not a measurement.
{"formula": "NiSi2", "space_group": "Fm-3m", "property": "Bader charges", "method": {"name": "r²SCAN, with Bader's analysis of the density", "program": "our DFT code", "known_error": "In our tests on over 100 crystals, our DFT code's and VASP's mean charges of an element differed by 0.01 e in the median, and by about 0.3 e at most, in perchlorates, where our DFT code's match a calculation with all the electrons."}, "notes": ["A Bader charge is not an oxidation state: in a salt it's usually smaller, and in an alloy it also counts how the atoms share the space.", "Our own script averages the atoms' charges, and gives any maximum of the density on a bond between two like atoms of a non-metal or metalloid to those atoms.", "Electrons between the atoms, as in an electride, count as an atom's unless the density has a maximum there."], "values": {"mean_charges_e": {"Ni": -0.97, "Si": 0.48}, "mean_basin_volumes_Å3": {"Ni": 13.2, "Si": 12.9}}, "structure": {"cell": {"a": 5.384}, "sites": [["Ni", "4a", 0, 0, 0], ["Si", "8c", 0.25, 0.25, 0.25]], "relaxed_in": "r²SCAN", "starting_structure": "a measured one from the Crystallography Open Database"}, "ground_state": {"method": "r²SCAN", "program": "our DFT code", "energy_above_hull_meV_per_atom": 0, "magnetic_order": "none"}, "run_times": {"this_property": ["Our DFT code, r²SCAN single point with Bader charges (3 atoms, 5,488 k-points): 4 s on 4 vCPUs (AMD EPYC)."]}}